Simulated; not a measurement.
{"formula": "TiNbGaC", "space_group": "P-6m2", "property": "surface energy and work function", "of": {"face": "(1 0 -1 1)", "terminations": ["Nb, with C at 1.12 Å beneath it as cut", "Ga, with Ti at 0.45 Å and C at 1.11 Å beneath it as cut"]}, "method": {"name": "r²SCAN on a slab", "program": "dft", "known_error": "In our r²SCAN tests, work functions were 0.2 eV too low on average and up to 0.7 (37 faces of 16 crystals), and five elements' mean surface energies within 21% of measurement; compounds' are untested."}, "notes": ["The surface stress is rough: in our test on one face of a metal, it went from 0.8 to 1.9 N/m with the mesh and the thickness.", "The cut isn't flat, but goes round some atoms.", "The cut breaks 9.4 Ga–Ga (3.08 Å), 9.4 Nb–Nb (3.08 Å), 9.4 Ti–Nb (2.99 Å), 9.4 Ti–Ti (3.08 Å), 7.0 Nb–Ga (2.83 Å), 4.7 Nb–C (2.20 Å), 4.7 Ti–C (2.10 Å) and 4.7 Ti–Ga (2.81 Å) bonds per nm², for the two new faces together.", "The slab's two sides differ, so its energy and stress are their means, and any pair of numbers is in the order of the terminations.", "The slab is bare and stoichiometric. A learned potential (PET-OMat) chose its cut and starting positions, from which r²SCAN relaxed it, with its middle held. A reconstruction may have been missed, and no other thickness was tried."], "structure": {"cell": {"a": 3.084, "c": 13.545}, "sites": [["Ti", "2g", 0, 0, 0.34], ["Nb", "2h", "1/3", "2/3", 0.1626], ["Ga", "1a", 0, 0, 0], ["Ga", "1d", "1/3", "2/3", 0.5], ["C", "2i", "2/3", "1/3", 0.2574]], "relaxed_in": "r²SCAN", "starting_structure": "a calculated one from the Open Quantum Materials Database", "slab": {"atoms": 32, "thickness_A": 10.5, "surface_cell": {"a": 3.08, "b": 13.89, "gamma": 83.6}}}, "values": {"mean_surface_energy_J_per_m2": 2.31, "work_function_eV": [3.47, 4.08], "mean_tensile_surface_stress_averaged_over_directions_N_per_m": 1.8, "outer_atoms_move_out_from_slab_middle_A": [{"Nb": -0.25}, {"Ga": -0.32}]}, "ground_state": {"method": "r²SCAN", "program": "dft", "energy_above_hull_meV_per_atom": 0, "magnetic_order": "none"}, "notes_on_the_results": {"notes": ["Another cut of this face gives 2.33 J/m², as the mean of its two sides."]}, "run_times": {"this_property": ["The learned potential PET-OMat, first guess at the structure, which DFT may not use (8 atoms): 7 s on 4 vCPUs (Intel Xeon).", "The learned potential PET-OMat, screening and relaxations of candidate slabs, 3 runs (at most 112 atoms): from 71 s (1 face) to 3.0 min (13 faces) on 16 vCPUs, summing to 5.5 min.", "r²SCAN relaxation in a fixed cell (8 atoms, 144 k-points, cell with vacuum, 4 steps): 14 s on 4 vCPUs (AMD EPYC).", "r²SCAN relaxation in a fixed cell, 3 runs (cell with vacuum): from 50 s (32 atoms, 36 k-points, 5 steps) to 2.3 min (64 atoms, 18 k-points, 6 steps) on 16 vCPUs (AMD EPYC), summing to 4.7 min.", "r²SCAN single point, 4 runs (8 atoms): from 15 s (324 k-points, cell with vacuum) to 1.9 min (1,800 k-points) on 4 vCPUs (AMD EPYC), summing to 3.8 min.", "r²SCAN single point, 4 runs: from 44 s (32 atoms, 72 k-points, cell with vacuum) to 3.9 min (64 atoms, 36 k-points, cell with vacuum) on 16 vCPUs, summing to 6.5 min.", "Together these used 4.7 vCPU-hours.", "These runs were for 4 cuts of its faces together."]}}